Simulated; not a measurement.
{"formula": "Y2CuIn3", "space_group": "P3m1", "property": "electric field gradients and quadrupole couplings", "method": {"name": "r²SCAN", "program": "dft", "known_error": "In our tests on 74 crystals, 83 quadrupole couplings of various elements lay typically 10% from the measured ones, and within 25% four times in five, though small ones can be far off."}, "notes": ["The gradients are for atoms at rest. Vzz is the tensor's principal value of largest size. A coupling is the size of eQVzz/h, for the isotope's tabulated quadrupole moment Q (Stone, IAEA, INDC(NDS)-0833, 2021). A site's number counts its element's sites in the structure's order.", "Spin–orbit coupling is left out, which can move the gradients at and beside In. In our tests it moved some heavy elements' by next to nothing, and Bi's in Bi₂Se₃ by over half."], "caution": "The crystal's structure or ground state is in some doubt; see the notes after the results.", "values": {"sites": {"Y1": {"Vzz_1e21_V_per_m2": -1.1, "asymmetry": 0.0}, "Y2": {"Vzz_1e21_V_per_m2": -2.69, "asymmetry": 0.0}, "Cu": {"Vzz_1e21_V_per_m2": 0.74, "asymmetry": 0.0, "Vzz_axis": "along c (towards a neighbouring In)", "isotope": "63Cu", "quadrupole_coupling_size_MHz": 3.95, "highest_NQR_line_MHz": 1.97}, "In1": {"Vzz_1e21_V_per_m2": -0.82, "asymmetry": 0.0, "isotope": "115In", "quadrupole_coupling_size_MHz": 15.3, "highest_NQR_line_MHz": 2.55}, "In2": {"Vzz_1e21_V_per_m2": 18.7, "asymmetry": 0.0, "isotope": "115In", "quadrupole_coupling_size_MHz": 349, "highest_NQR_line_MHz": 58.1}, "In3": {"Vzz_1e21_V_per_m2": 4.7, "asymmetry": 0.0, "isotope": "115In", "quadrupole_coupling_size_MHz": 87.7, "highest_NQR_line_MHz": 14.6}}}, "structure": {"cell": {"a": 4.688, "c": 7.492}, "sites": [["Y", "1a", 0, 0, 0], ["Y", "1a", 0, 0, 0.4598], ["Cu", "1b", "1/3", "2/3", 0.1737], ["In", "1b", "1/3", "2/3", 0.7893], ["In", "1c", "2/3", "1/3", 0.2425], ["In", "1c", "2/3", "1/3", 0.6704]], "relaxed_in": "r²SCAN", "starting_structure": "a guess, made by putting other elements into another crystal's structure, and relaxing or resizing it with learned potentials"}, "ground_state": {"method": "r²SCAN", "program": "dft", "energy_above_hull_meV_per_atom": 7, "magnetic_order": "none"}, "notes_on_the_results": {"notes": ["By Löwdin's projections, Cu's d orbitals hold 9.71 electrons, and dxy + dx²−y² − (dxz + dyz)/2 − dz² is −0.04, with z along the axis of Vzz. These counts move charge from anions to cations, so they compare only between sites with like neighbours, and to about 0.03 electron. A positive imbalance makes Vzz more positive, but uneven p orbitals, which aren't counted, often outweigh it.", "At Y1, Y2, In1, In2 and In3, a coarser mesh of k-points may change the gradient by up to a quarter, or by 0.04 × 10²¹ V/m² where it is small.", "The remaining notes are on the crystal's structure and ground state.", "Learned potentials relaxed some other structures of this formula and put them higher, and DFT didn't calculate them, so one may still be lower."]}, "run_times": {"this_property": ["r²SCAN single point with electric field gradients (6 atoms, 3,300 k-points): 19 s on 16 vCPUs (AMD EPYC).", "r²SCAN single point with electric field gradients (6 atoms, 1,728 k-points): 28 s on 4 vCPUs (AMD EPYC).", "r²SCAN single point (6 atoms, 756 k-points): 19 s on 4 vCPUs (AMD EPYC).", "Together these used 8.2 vCPU-minutes."]}}